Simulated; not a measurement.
{"material": "amorphous SiO₂/largely crystalline HfO₂ with an oxide layer of Tc, at 10.9×10¹⁴ cations/cm²", "family": "thinner and thicker dipole layers between amorphous silica and largely crystalline hafnia", "design": {"dopant": "Tc", "codopant": null, "share": 50, "cations": 12}, "added_cations_1e14_per_cm2": {"Tc": 10.88}, "method": "Learned potentials made this structure. NEP89 quenched the two films, and PET-MAD relaxed them, and then, with every mass set to 25 u, melted the middle of the stack at 5000 K, held it at 3200 K for 4.5 ps, cooled it to 1400 K in 9 ps and then to 100 K, and relaxed it. r²SCAN at 500 eV (PAW, Γ point, dipole correction) then relaxed it for up to 12 steps, towards 0.12 eV/Å. Atoms tagged 0 stayed where the potentials put them, and those tagged 2 moved as one body. The undoped stacks' and crystalline oxides' values were calculated beforehand in the DFT code, with the same PAW files. A threshold shift is the vacuum step of a blank, which is the same stack with a layer of HfO₂, less this stack's. In trials with Tc alone, at eight cations a cell, no chain of bonds joined the silica to the hafnia in 8 of 11 cells. The shift of such a cell is that of two separate faces with the oxide between them, and not of a bonded gate stack. The blank's layer has as many cations as this one. What HSE06 adds to the blank is taken from a blank with eight. No cell was tested for whether bonds still join the silica to the hafnia.", "check_against_measurements": "At this dose the method failed its check. With La, Al and Y, mean shifts from the blank were 0.37 V off, where predicting no shift gives 0.29, though the three came out in the measured order. From the stack with no layer, which wasn't the check's zero, they were 0.20 V off. The measured values were interpolated or scaled from other doses, and the other elements and quantities are unchecked at this one. No measured shift was compared for Tc.", "limits": "There is no silicon channel, gate metal or fixed charge, and the layer was put at the interface by hand. The potentials have no explicit long-range electrostatics. PET-MAD's energies favour large dipoles more than r²SCAN's do, so it probably exaggerates differences between layers. The slab's free faces can set its gap. The melt's height is fixed by an assumed volume for each oxide, which the added thickness mostly repeats.", "note": "This is one small glass. Its step scatters from glass to glass by 0.6 to 1.2 V, depending on the layer, so only the mean of many is a prediction. A state's shares are as the DFT code divides it among the atoms, and another division would give other shares.", "zero_of_the_shifts": "The blank only adds HfO₂ to HfO₂, which should shift nothing, yet its vacuum step lies 0.41 ± 0.05 V from that of the stack with no layer, for an unknown cause. So the zero of these shifts is unsure by about that much, and those from the blank were mostly more negative than the measured ones.", "left_out_of_the_mean_because": "the gap was under 0.2 eV", "r2SCAN": {"vacuum_step_hafnia_less_silica_eV": -2.767, "slab_gap_eV": 0.009, "highest_filled_state_shares": {"O": 0.96, "Si": 0.04, "Hf": 0.0, "Tc": 0.0}, "lowest_empty_state_shares": {"O": 0.41, "Si": 0.0, "Hf": 0.03, "Tc": 0.55}, "threshold_shift_V": 1.241, "largest_force_left_eV_per_angstrom": 0.397, "dopants": {"Tc": {"effective_coordination_number": 3.91, "oxygen_bond_angstrom": 1.748, "share_of_its_oxygens_on_Si": 0.02, "share_of_its_oxygens_on_Hf": 0.34}}, "Si_O_Si_bridges": 46, "oxygens_on_one_Si": 4, "O_O_bonds": 2}, "structure_from_the_learned_potentials": {"cell_angstrom": [10.5, 10.5, 35.0], "elements": "O O Si Si O O O O O Si O O O Si Si Si O O Si O Si O O Si O Si O Si O O O O O O O Si Si O Si O Si Si Si O O O Si Si O Si O O O O Si O O Si O O O O O O Si O O O O O Si O Hf O O O O Hf Hf Hf O O O O O Hf O Hf O Hf O O O O Hf Hf O O Hf O O O Hf Hf Hf O O O O Hf O O Hf O O Hf Hf O O O O O O O O Hf O Hf O O O O Hf O O O Hf Hf O Hf O O Hf O O O O O O O Tc O O O Tc Tc O Tc O O O O O O O Tc O O O O O O Tc O Tc O O O O O O Tc O O O O O Tc Tc O Tc O O O Tc O O O", "tags": "010111000101001111101011001110110110000000100001010000011011101101010011221212221111212121112222121211121222112221121122122111121112122122211212111111111111111111111111111111111111111111111111111111", "positions_angstrom": [[4.548, 9.423, 6.105], [9.799, 3.447, 9.198], [1.286, 8.733, 8.714], [0.571, 2.516, 9.599], [4.073, 1.546, 12.795], [3.598, 0.567, 10.381], [8.358, 1.677, 8.275], [8.595, 7.397, 7.568], [8.01, 4.345, 7.38], [5.59, 6.892, 9.436], [7.079, 8.586, 5.615], [0.317, 1.419, 10.778], [4.397, 6.359, 8.492], [4.321, 5.8, 6.995], [5.438, 8.269, 12.052], [3.51, 0.229, 11.988], [8.849, 8.57, 9.946], [7.915, 0.364, 14.4], [9.245, 5.724, 11.361], [0.946, 1.65, 8.257], [9.351, 7.349, 8.978], [2.76, 8.645, 8.026], [5.936, 1.356, 9.511], [3.84, 3.042, 12.232], [8.089, 6.135, 5.389], [7.242, 4.876, 6.036], [7.055, 8.688, 12.047], [4.366, 1.789, 9.607], [4.914, 7.744, 10.631], [6.336, 0.711, 5.133], [6.278, 5.445, 10.118], [2.7, 5.742, 11.799], [6.229, 2.314, 7.173], [4.926, 7.015, 13.019], [2.244, 3.344, 12.495], [0.662, 1.818, 6.646], [0.393, 9.435, 6.039], [3.767, 2.085, 8.107], [6.037, 2.273, 5.575], [2.039, 2.406, 6.07], [8.977, 3.139, 7.844], [6.831, 1.205, 8.173], [0.628, 10.404, 11.321], [0.237, 0.528, 5.74], [6.647, 10.227, 7.552], [4.456, 2.57, 5.434], [3.451, 2.866, 6.69], [8.657, 8.592, 11.559], [1.895, 8.942, 5.598], [1.627, 4.494, 11.516], [9.952, 2.892, 6.561], [6.951, 3.549, 5.063], [3.434, 4.455, 6.972], [9.718, 8.455, 5.446], [8.378, 7.651, 5.981], [4.251, 3.043, 10.646], [1.61, 3.696, 10.079], [3.227, 8.516, 6.452], [9.754, 9.764, 11.992], [0.096, 4.951, 11.821], [1.928, 10.46, 12.333], [3.613, 6.975, 6.125], [6.804, 5.684, 11.43], [6.585, 7.788, 8.663], [6.135, 9.835, 6.055], [9.08, 5.976, 9.783], [0.512, 7.299, 8.891], [9.186, 7.153, 12.141], [0.296, 9.447, 7.652], [5.799, 5.492, 6.429], [3.877, 5.766, 12.978], [1.213, 9.493, 10.116], [1.503, 0.172, 28.407], [5.338, 8.926, 27.928], [1.204, 7.1, 26.292], [0.135, 0.176, 29.88], [1.866, 1.996, 24.422], [9.34, 1.922, 29.507], [1.502, 7.172, 28.406], [9.34, 8.92, 29.51], [9.986, 2.148, 15.759], [5.039, 7.55, 21.741], [8.757, 1.424, 25.312], [9.253, 3.701, 26.279], [5.383, 7.175, 29.886], [2.468, 3.987, 24.587], [8.195, 0.172, 29.935], [5.332, 5.382, 25.71], [2.615, 1.922, 28.123], [0.635, 2.447, 22.339], [5.937, 5.063, 21.034], [6.483, 0.164, 26.281], [0.136, 7.175, 29.88], [8.195, 3.672, 29.934], [4.087, 8.921, 29.511], [6.752, 7.172, 28.412], [2.497, 6.491, 22.404], [0.088, 5.428, 27.923], [2.18, 7.155, 24.339], [7.863, 1.922, 28.124], [3.415, 8.598, 25.042], [8.55, 4.45, 16.293], [2.511, 0.916, 18.978], [1.502, 3.672, 28.406], [5.26, 9.04, 25.71], [8.194, 7.171, 29.937], [5.383, 0.174, 29.884], [7.864, 5.423, 28.123], [6.624, 3.713, 26.187], [5.322, 1.876, 25.808], [7.866, 8.921, 28.124], [5.384, 3.674, 29.886], [4.087, 5.422, 29.512], [4.944, 0.171, 21.358], [1.317, 3.734, 26.271], [4.088, 1.921, 29.513], [2.263, 10.376, 24.442], [9.094, 6.987, 25.883], [0.088, 8.926, 27.923], [5.337, 5.427, 27.929], [1.028, 0.836, 17.661], [0.135, 3.673, 29.878], [2.942, 3.673, 29.934], [6.616, 2.02, 24.231], [0.656, 4.621, 15.474], [0.152, 2.037, 25.747], [0.95, 5.474, 24.31], [6.752, 0.171, 28.412], [0.995, 0.14, 26.134], [6.483, 9.335, 16.88], [3.45, 5.793, 25.148], [2.943, 0.172, 29.935], [10.266, 5.476, 25.916], [0.088, 1.927, 27.921], [2.616, 8.922, 28.12], [9.351, 2.408, 21.228], [9.339, 5.422, 29.508], [6.751, 3.672, 28.412], [5.336, 1.927, 27.928], [7.579, 0.113, 24.0], [0.934, 8.725, 24.301], [2.942, 7.172, 29.933], [10.176, 8.655, 25.871], [2.615, 5.422, 28.122], [2.408, 9.666, 19.852], [7.889, 4.782, 11.714], [3.982, 0.084, 17.815], [0.757, 0.446, 22.893], [4.513, 9.54, 12.436], [3.103, 5.797, 14.439], [4.94, 1.84, 21.204], [1.438, 1.241, 20.707], [3.223, 5.141, 20.088], [8.748, 10.356, 16.943], [1.934, 5.368, 21.114], [9.494, 3.656, 19.749], [0.384, 9.896, 15.233], [8.304, 0.815, 20.316], [6.568, 2.33, 21.025], [7.11, 1.96, 16.506], [5.357, 0.415, 15.212], [2.366, 6.176, 17.223], [3.164, 3.651, 16.508], [4.68, 7.981, 18.514], [8.105, 4.531, 23.828], [4.755, 9.079, 17.265], [0.071, 3.674, 18.152], [3.991, 0.484, 25.385], [8.071, 0.306, 22.046], [4.958, 5.691, 16.592], [0.299, 8.659, 17.609], [2.777, 9.539, 22.552], [1.424, 9.867, 21.424], [4.622, 4.301, 12.92], [10.058, 3.723, 16.387], [9.679, 10.425, 19.886], [4.277, 2.452, 22.645], [3.914, 8.447, 15.966], [4.182, 3.492, 25.503], [7.703, 6.952, 21.995], [6.099, 9.35, 23.993], [6.95, 0.463, 15.766], [2.109, 3.915, 22.556], [10.027, 2.944, 23.928], [5.809, 5.692, 23.802], [7.017, 0.105, 19.506], [0.838, 6.348, 20.314], [8.092, 3.228, 24.852], [10.458, 10.1, 16.831], [6.048, 7.203, 26.211], [3.374, 5.304, 16.197], [8.477, 2.228, 19.061], [0.343, 8.624, 21.431], [3.903, 2.222, 19.786], [6.14, 6.337, 22.125], [8.86, 9.424, 24.737], [0.672, 3.875, 20.73], [8.564, 4.997, 19.874]]}, "structure_after_r2SCAN": {"cell_angstrom": [10.5, 10.5, 35.0], "elements": "O O Si Si O O O O O Si O O O Si Si Si O O Si O Si O O Si O Si O Si O O O O O O O Si Si O Si O Si Si Si O O O Si Si O Si O O O O Si O O Si O O O O O O Si O O O O O Si O Hf O O O O Hf Hf Hf O O O O O Hf O Hf O Hf O O O O Hf Hf O O Hf O O O Hf Hf Hf O O O O Hf O O Hf O O Hf Hf O O O O O O O O Hf O Hf O O O O Hf O O O Hf Hf O Hf O O Hf O O O O O O O Tc O O O Tc Tc O Tc O O O O O O O Tc O O O O O O Tc O Tc O O O O O O Tc O O O O O Tc Tc O Tc O O O Tc O O O", "tags": "010111000101001111101011001110110110000000100001010000011011101101010011221212221111212121112222121211121222112221121122122111121112122122211212111111111111111111111111111111111111111111111111111111", "positions_angstrom": [[4.548, 9.423, 6.105], [9.797, 3.447, 9.2], [1.286, 8.733, 8.714], [0.579, 2.528, 9.589], [4.069, 1.589, 12.753], [3.602, 0.593, 10.366], [8.358, 1.677, 8.275], [8.595, 7.397, 7.568], [8.01, 4.345, 7.38], [5.597, 6.918, 9.4], [7.079, 8.586, 5.615], [0.353, 1.439, 10.779], [4.397, 6.359, 8.492], [4.321, 5.8, 6.995], [5.469, 8.32, 12.014], [3.525, 0.258, 11.967], [8.856, 8.581, 9.932], [7.264, 1.35, 14.038], [9.252, 5.752, 11.353], [0.946, 1.65, 8.257], [9.359, 7.357, 8.973], [2.76, 8.645, 8.026], [5.944, 1.37, 9.514], [3.841, 3.084, 12.193], [8.089, 6.135, 5.389], [7.242, 4.876, 6.036], [7.082, 8.724, 12.032], [4.378, 1.808, 9.594], [4.963, 7.826, 10.573], [6.336, 0.711, 5.133], [6.278, 5.489, 10.107], [2.705, 5.776, 11.762], [6.229, 2.314, 7.173], [4.944, 7.049, 12.947], [2.249, 3.39, 12.467], [0.662, 1.818, 6.646], [0.393, 9.435, 6.039], [3.767, 2.085, 8.107], [6.037, 2.273, 5.575], [2.039, 2.406, 6.07], [8.977, 3.139, 7.844], [6.831, 1.205, 8.173], [0.652, 10.423, 11.313], [0.237, 0.528, 5.74], [6.647, 10.227, 7.552], [4.456, 2.57, 5.434], [3.451, 2.866, 6.69], [8.679, 8.62, 11.544], [1.895, 8.942, 5.598], [1.628, 4.528, 11.48], [9.952, 2.892, 6.561], [6.951, 3.549, 5.063], [3.434, 4.455, 6.972], [9.718, 8.455, 5.446], [8.378, 7.651, 5.981], [4.255, 3.079, 10.614], [1.612, 3.722, 10.052], [3.227, 8.516, 6.452], [9.773, 9.786, 11.978], [0.099, 4.974, 11.807], [1.955, 10.46, 12.321], [3.613, 6.975, 6.125], [6.824, 5.764, 11.405], [6.586, 7.813, 8.594], [6.135, 9.835, 6.055], [9.066, 5.991, 9.78], [0.512, 7.299, 8.891], [9.198, 7.18, 12.13], [0.296, 9.447, 7.652], [5.799, 5.492, 6.429], [3.89, 5.811, 12.928], [1.218, 9.496, 10.113], [0.833, 1.172, 27.966], [4.668, 9.926, 27.487], [0.577, 8.085, 25.842], [-0.536, 1.176, 29.439], [1.26, 2.972, 23.95], [8.67, 2.922, 29.067], [0.832, 8.172, 27.965], [8.67, 9.92, 29.069], [9.531, 3.279, 15.472], [4.54, 8.604, 21.349], [8.078, 2.479, 24.913], [8.652, 4.665, 25.92], [4.713, 8.175, 29.445], [1.832, 4.993, 24.175], [7.524, 1.172, 29.495], [4.702, 6.383, 25.264], [1.945, 2.922, 27.683], [0.136, 3.48, 21.914], [5.754, 6.263, 20.641], [5.838, 1.165, 25.844], [-0.535, 8.175, 29.44], [7.524, 4.673, 29.494], [3.417, 9.921, 29.07], [6.081, 8.172, 27.972], [1.906, 7.524, 21.942], [-0.583, 6.428, 27.482], [1.539, 8.142, 23.914], [7.193, 2.922, 27.683], [2.799, 9.608, 24.521], [8.294, 5.708, 15.903], [2.073, 1.982, 18.588], [0.832, 4.672, 27.966], [4.623, 10.042, 25.252], [7.524, 8.171, 29.496], [4.713, 1.174, 29.444], [7.193, 6.423, 27.682], [5.974, 4.718, 25.774], [4.688, 2.879, 25.36], [7.195, 9.922, 27.683], [4.713, 4.674, 29.446], [3.417, 6.422, 29.072], [4.573, 1.542, 21.401], [0.679, 4.718, 25.845], [3.418, 2.921, 29.072], [1.642, 11.381, 23.942], [8.471, 8.02, 25.496], [-0.582, 9.926, 27.483], [4.667, 6.427, 27.488], [0.69, 1.899, 17.154], [-0.536, 4.674, 29.438], [2.272, 4.673, 29.494], [5.966, 3.049, 23.792], [0.44, 5.63, 15.149], [-0.509, 3.03, 25.298], [0.329, 6.467, 23.865], [6.082, 1.171, 27.972], [0.373, 1.137, 25.699], [6.223, 10.274, 16.659], [2.844, 6.799, 24.688], [2.272, 1.172, 29.494], [9.563, 6.444, 25.426], [-0.583, 2.927, 27.481], [1.946, 9.922, 27.679], [8.848, 3.476, 20.819], [8.669, 6.422, 29.068], [6.081, 4.673, 27.972], [4.666, 2.928, 27.488], [6.952, 1.156, 23.608], [0.326, 9.733, 23.835], [2.272, 8.172, 29.493], [9.579, 9.666, 25.428], [1.945, 6.422, 27.681], [1.697, 10.706, 19.367], [7.878, 4.838, 11.714], [3.599, 0.785, 17.665], [0.041, 1.449, 22.366], [4.552, 9.59, 12.424], [3.13, 5.893, 14.406], [4.7, 3.071, 20.714], [1.07, 2.485, 20.236], [2.924, 5.828, 19.935], [8.506, 11.328, 16.37], [1.514, 6.377, 20.636], [9.021, 4.654, 19.298], [0.083, 11.46, 14.473], [7.95, 1.776, 19.963], [6.348, 3.32, 20.271], [6.792, 2.927, 16.245], [4.852, 1.387, 15.249], [2.325, 6.715, 17.06], [2.662, 3.995, 16.686], [4.614, 8.779, 18.352], [7.784, 5.774, 23.675], [4.521, 9.886, 17.113], [-0.223, 4.839, 17.808], [3.384, 1.486, 24.884], [7.546, 1.373, 21.682], [4.801, 5.723, 16.664], [0.228, 9.762, 16.522], [2.156, 10.756, 22.015], [0.707, 10.858, 20.924], [4.618, 4.341, 12.895], [9.74, 4.861, 16.055], [9.454, 11.4, 19.866], [4.221, 4.201, 21.858], [3.745, 9.121, 15.851], [3.553, 4.489, 25.063], [7.223, 8.246, 21.851], [5.555, 10.282, 23.593], [6.523, 1.43, 15.542], [1.65, 4.863, 22.163], [9.468, 3.924, 23.493], [5.272, 6.708, 23.386], [6.774, 0.959, 19.096], [0.812, 7.36, 19.476], [7.462, 4.307, 24.44], [10.219, 11.289, 16.085], [5.39, 8.202, 25.799], [3.2, 5.558, 16.209], [8.316, 3.076, 18.579], [-0.052, 9.401, 21.116], [3.668, 3.126, 19.259], [5.717, 7.491, 21.791], [8.277, 10.528, 24.371], [-0.008, 5.188, 20.502], [7.94, 5.868, 19.157]]}, "run_times": ["melt and quench of 2 cells with the learned potential PET-MAD, 64 runs (198 atoms): 2,517 to 8,341 s each on 4 vCPUs (AMD EPYC, Intel Xeon).", "r²SCAN relaxation, 91 runs (198 atoms): 390 to 1,770 s each on 16 vCPUs (AMD EPYC, Intel Xeon).", "HSE06 single point (198 atoms): 1,706 s on 16 vCPUs (AMD EPYC).", "r²SCAN relaxation, 2 runs (198 atoms): 1,779 to 1,845 s each on 16 vCPUs (AMD EPYC, Intel Xeon)."]}